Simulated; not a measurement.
{"material": "Au(111) on VN(001) (rock salt structure)", "family": "metal films on conducting carbides and nitrides", "design": {"metal": "Au(111)", "substrate": "VN(001)"}, "interface": "Au(111) on VN(001) (rock salt structure)", "metal_structure": "fcc", "model": "A clean film on a clean face, at 0 K. It is strained to a common cell with at least six of its atoms to a layer, and never to a smaller one or a multiple of that, even where the two lattices match, so it usually meets the face at many different sites. The work of adhesion is the work to part them, or twice the metal's surface energy if that is less. The contact angle follows from it by the Young–Dupré equation.", "method": "r²SCAN+rVV10 with PAW at 450 eV, in the DFT code. The learned potential PET-MAD searched for the face's reconstruction and the film's placing, and DFT relaxed the lowest that it found, with the ceramic's lower half held and the film's outer layers rigid. There is no dipole correction. Each material's crystal and surface energy, and an insulator's band edges, were calculated once beforehand, and aren't among this design's timed runs.", "check_against_measurements": {"summary": "The work of adhesion was compared with published wetting, mostly read at second hand (Samsonov 1980, Xiao 1996, Nicholas 1998, Frage 2002, and others). Nearly all is of liquid drops, whose works were divided by 0.78, the median ratio of the liquids' measured tensions to the calculated surface energies. Only six pairs on these crystals were scored, too few for a verdict. Changes between Ag, Cu, Co and Ni on TiN were 0.89 J/m² off, against 1.68 for predicting none. The one change of substrate was 2.7 J/m² off, against a single doubtful angle for Co on ZrN, so the least change is supported only for a change of metal. On TiN and TiC, Ag, Cu, Co and Sn came out 0.5 to 1.2 J/m² too high. Pairs that reacted in the laboratory or were disputed were left out, though some are allowed here, such as Co on TiC. The angle was not scored, and the height is unchecked. Those six are all on the rock salt structure. Two that were found later, Cu on Mo₂C and Ag on Ti₂SnC, were missed by 0.1 and 0.2 J/m². The second was calculated to wet fully, so its value is just twice silver's surface energy. The other structures are unchecked, as are films of Sb, Bi and compounds.", "properties": {"work of adhesion": {"bar": "missed, with an error in a change of 1.30 J/m² where at most 0.45 was allowed, on 4 independent changes where 8 were needed", "least_change_taken_as_resolved": "1.5 J/m²"}}}, "caution": "Some of these results are doubtful; see the notes after them.", "work_of_adhesion_J_per_m2": 1.48, "work_to_part_J_per_m2": 1.48, "work_to_part_before_sides_relax_J_per_m2": 1.69, "work_to_part_by_PET_MAD_J_per_m2": 0.91, "given_back_as_sides_relax_J_per_m2": {"film": 0.01, "ceramic": 0.2}, "contact_angle_degrees": 78, "metal_surface_energy_J_per_m2": 1.22, "ceramic_surface_energy_mean_of_both_faces_J_per_m2": 1.33, "first_layer_above_highest_ceramic_atom_angstrom": 2.49, "first_layer_to_nearest_ceramic_atom": {"Au–V": {"least_angstrom": 2.77, "mean_angstrom": 2.95, "film_atoms": 12, "film_atoms_near_the_least": 11, "near_means_within_angstrom": 0.35}, "Au–N": {"least_angstrom": 2.51, "mean_angstrom": 2.86, "film_atoms": 12, "film_atoms_near_the_least": 7, "near_means_within_angstrom": 0.35}}, "in_the_top_angstrom_of_a_cell_of_the_bare_face": "1 N and 1 V", "area_angstrom2": 92.1, "film_principal_strains": [0.0565, -0.0018], "angle_as_laid_between_film_shortest_in_plane_bond_and_face_shortest_repeat_degrees": 14.0, "k_mesh": [3, 3, 1], "structure_relaxed_by_PET_MAD": {"cell_angstrom": [[2.894, 8.682, 0.0], [-8.682, 5.788, 0.0], [0.0, 0.0, 27.104]], "elements": ["V", "V", "V", "V", "V", "V", "V", "V", "V", "V", "V", "N", "N", "N", "N", "N", "N", "N", "N", "N", "N", "N", "V", "V", "V", "V", "V", "V", "V", "V", "V", "V", "V", "N", "N", "N", "N", "N", "N", "N", "N", "N", "N", "N", "V", "V", "V", "V", "V", "V", "V", "V", "V", "V", "V", "N", "N", "N", "N", "N", "N", "N", "N", "N", "N", "N", "V", "V", "V", "V", "V", "V", "V", "V", "V", "V", "V", "N", "N", "N", "N", "N", "N", "N", "N", "N", "N", "N", "Au", "Au", "Au", "Au", "Au", "Au", "Au", "Au", "Au", "Au", "Au", "Au", "Au", "Au", "Au", "Au", "Au", "Au", "Au", "Au", "Au", "Au", "Au", "Au", "Au", "Au", "Au", "Au", "Au", "Au", "Au", "Au", "Au", "Au", "Au", "Au", "Au", "Au", "Au", "Au", "Au", "Au", "Au", "Au", "Au", "Au", "Au", "Au"], "positions_angstrom": [[-4.327, 7.233, 5.735], [-4.327, 10.127, 5.735], [-4.327, 13.021, 5.735], [-1.433, 4.339, 5.735], [-1.433, 7.233, 5.735], [-1.433, 10.127, 5.735], [-4.327, 4.339, 5.735], [-7.221, 7.233, 5.735], [-7.221, 10.127, 5.735], [1.461, 7.233, 5.735], [-1.433, 1.445, 5.735], [-5.777, 8.681, 5.5], [-5.777, 11.575, 5.5], [-8.671, 5.787, 5.5], [-2.883, 5.787, 5.5], [-2.883, 8.681, 5.5], [-2.883, 11.575, 5.5], [-5.777, 5.787, 5.5], [0.011, 2.893, 5.5], [0.011, 5.787, 5.5], [0.011, 8.681, 5.5], [-2.883, 2.893, 5.5], [-5.788, 5.788, 7.63], [-5.788, 8.682, 7.63], [-5.788, 11.576, 7.63], [-2.894, 2.894, 7.63], [-2.894, 5.788, 7.63], [-2.894, 8.682, 7.63], [-2.894, 11.576, 7.63], [0.0, 0.0, 7.63], [0.0, 2.894, 7.63], [0.0, 5.788, 7.63], [0.0, 8.682, 7.63], [-4.341, 7.235, 7.63], [-4.341, 10.129, 7.63], [-4.341, 13.023, 7.63], [-1.447, 4.341, 7.63], [-1.447, 7.235, 7.63], [-1.447, 10.129, 7.63], [-4.341, 4.341, 7.63], [-7.235, 7.235, 7.63], [1.447, 4.341, 7.63], [1.447, 7.235, 7.63], [-1.447, 1.447, 7.63], [-4.333, 7.124, 9.871], [-4.4, 10.204, 9.842], [-4.33, 12.911, 9.857], [-1.519, 4.332, 9.878], [-1.37, 7.332, 9.867], [-1.453, 10.037, 9.87], [-4.28, 4.422, 9.855], [-7.316, 7.291, 9.853], [1.526, 4.304, 9.856], [1.349, 7.263, 9.879], [-1.335, 1.508, 9.86], [-5.755, 8.642, 9.715], [-5.841, 11.615, 9.714], [0.01, -0.018, 9.721], [-2.832, 5.832, 9.719], [-2.932, 8.678, 9.724], [-2.849, 11.564, 9.72], [-5.827, 5.777, 9.718], [0.002, 2.968, 9.712], [-0.005, 5.779, 9.729], [0.051, 8.749, 9.713], [-2.909, 2.879, 9.716], [-5.705, 5.712, 11.707], [-5.856, 8.729, 11.701], [-5.732, 11.517, 11.716], [-2.889, 2.954, 11.711], [-2.973, 5.69, 11.731], [-2.803, 8.652, 11.711], [-3.011, 11.538, 11.711], [-8.708, 5.897, 11.71], [0.031, 2.833, 11.721], [-0.012, 5.896, 11.718], [-0.036, 8.619, 11.734], [-4.344, 7.21, 11.801], [-4.342, 10.077, 11.812], [-4.361, 13.026, 11.791], [-1.434, 4.344, 11.814], [-1.472, 7.207, 11.875], [-1.448, 10.123, 11.802], [-4.37, 4.277, 11.842], [-7.205, 7.215, 11.807], [-7.254, 10.15, 11.806], [1.466, 7.248, 11.828], [-1.471, 1.462, 11.81], [-3.222, 9.339, 14.567], [-1.257, 7.243, 14.544], [0.607, 5.069, 14.561], [-6.086, 8.657, 14.551], [-4.196, 6.429, 14.557], [-2.315, 4.291, 14.565], [-0.267, 2.214, 14.544], [-7.064, 5.76, 14.573], [-2.335, 12.195, 14.557], [-0.294, 10.126, 14.568], [1.656, 8.009, 14.548], [-5.208, 11.532, 14.55], [-3.525, 11.065, 16.92], [-1.572, 8.908, 16.912], [0.358, 6.751, 16.894], [-6.409, 10.349, 16.921], [-4.474, 8.175, 16.917], [-2.532, 6.023, 16.894], [-0.614, 3.852, 16.914], [-7.36, 7.468, 16.922], [-5.435, 5.28, 16.914], [-3.517, 3.118, 16.917], [1.335, 9.645, 16.908], [-5.44, 13.246, 16.914], [-3.79, 12.771, 19.237], [-1.86, 10.601, 19.237], [0.069, 8.43, 19.237], [1.998, 6.26, 19.237], [-4.754, 9.877, 19.237], [-2.825, 7.707, 19.237], [-0.896, 5.536, 19.237], [1.034, 3.366, 19.237], [-5.719, 6.983, 19.237], [-3.79, 4.813, 19.237], [-1.86, 2.642, 19.237], [0.069, 0.472, 19.237], [-3.147, 9.395, 21.604], [-1.217, 7.224, 21.604], [0.712, 5.054, 21.604], [-6.041, 8.671, 21.604], [-4.111, 6.501, 21.604], [-2.182, 4.33, 21.604], [-0.253, 2.16, 21.604], [-7.005, 5.777, 21.604], [-2.182, 12.289, 21.604], [-0.253, 10.118, 21.604], [1.677, 7.948, 21.604], [-5.076, 11.565, 21.604]]}, "structure_relaxed_by_DFT": {"cell_angstrom": [[2.894, 8.682, 0.0], [-8.682, 5.788, 0.0], [0.0, 0.0, 27.104]], "elements": ["V", "V", "V", "V", "V", "V", "V", "V", "V", "V", "V", "N", "N", "N", "N", "N", "N", "N", "N", "N", "N", "N", "V", "V", "V", "V", "V", "V", "V", "V", "V", "V", "V", "N", "N", "N", "N", "N", "N", "N", "N", "N", "N", "N", "V", "V", "V", "V", "V", "V", "V", "V", "V", "V", "V", "N", "N", "N", "N", "N", "N", "N", "N", "N", "N", "N", "V", "V", "V", "V", "V", "V", "V", "V", "V", "V", "V", "N", "N", "N", "N", "N", "N", "N", "N", "N", "N", "N", "Au", "Au", "Au", "Au", "Au", "Au", "Au", "Au", "Au", "Au", "Au", "Au", "Au", "Au", "Au", "Au", "Au", "Au", "Au", "Au", "Au", "Au", "Au", "Au", "Au", "Au", "Au", "Au", "Au", "Au", "Au", "Au", "Au", "Au", "Au", "Au", "Au", "Au", "Au", "Au", "Au", "Au", "Au", "Au", "Au", "Au", "Au", "Au"], "positions_angstrom": [[-4.327, 7.233, 5.735], [-4.327, 10.127, 5.735], [-4.327, 13.021, 5.735], [-1.433, 4.339, 5.735], [-1.433, 7.233, 5.735], [-1.433, 10.127, 5.735], [-4.327, 4.339, 5.735], [-7.221, 7.233, 5.735], [-7.221, 10.127, 5.735], [1.461, 7.233, 5.735], [-1.433, 1.445, 5.735], [-5.777, 8.681, 5.5], [-5.777, 11.575, 5.5], [-8.671, 5.787, 5.5], [-2.883, 5.787, 5.5], [-2.883, 8.681, 5.5], [-2.883, 11.575, 5.5], [-5.777, 5.787, 5.5], [0.011, 2.893, 5.5], [0.011, 5.787, 5.5], [0.011, 8.681, 5.5], [-2.883, 2.893, 5.5], [-5.788, 5.788, 7.63], [-5.788, 8.682, 7.63], [-5.788, 11.576, 7.63], [-2.894, 2.894, 7.63], [-2.894, 5.788, 7.63], [-2.894, 8.682, 7.63], [-2.894, 11.576, 7.63], [0.0, 0.0, 7.63], [0.0, 2.894, 7.63], [0.0, 5.788, 7.63], [0.0, 8.682, 7.63], [-4.341, 7.235, 7.63], [-4.341, 10.129, 7.63], [-4.341, 13.023, 7.63], [-1.447, 4.341, 7.63], [-1.447, 7.235, 7.63], [-1.447, 10.129, 7.63], [-4.341, 4.341, 7.63], [-7.235, 7.235, 7.63], [1.447, 4.341, 7.63], [1.447, 7.235, 7.63], [-1.447, 1.447, 7.63], [-4.333, 7.093, 9.787], [-4.37, 10.217, 9.783], [-4.336, 12.866, 9.792], [-1.524, 4.356, 9.817], [-1.353, 7.36, 9.843], [-1.448, 10.042, 9.798], [-4.275, 4.438, 9.807], [-7.345, 7.261, 9.783], [1.508, 4.31, 9.814], [1.354, 7.274, 9.831], [-1.292, 1.502, 9.79], [-5.761, 8.646, 9.703], [-5.862, 11.598, 9.698], [0.018, -0.057, 9.708], [-2.811, 5.848, 9.708], [-2.938, 8.675, 9.711], [-2.817, 11.567, 9.702], [-5.851, 5.765, 9.708], [0.003, 2.991, 9.692], [-0.009, 5.79, 9.724], [0.075, 8.776, 9.693], [-2.897, 2.886, 9.713], [-5.671, 5.761, 11.682], [-5.822, 8.783, 11.672], [-5.791, 11.522, 11.689], [-2.93, 2.956, 11.693], [-2.963, 5.691, 11.698], [-2.81, 8.591, 11.686], [-3.036, 11.495, 11.68], [-8.693, 5.859, 11.683], [0.051, 2.867, 11.685], [-0.02, 5.89, 11.705], [-0.012, 8.654, 11.685], [-4.338, 7.238, 11.783], [-4.347, 10.074, 11.793], [-4.354, 13.015, 11.74], [-1.435, 4.343, 11.799], [-1.465, 7.2, 11.892], [-1.468, 10.113, 11.764], [-4.388, 4.281, 11.813], [-7.192, 7.234, 11.745], [-7.276, 10.16, 11.819], [1.469, 7.241, 11.832], [-1.456, 1.474, 11.741], [-3.222, 9.311, 14.407], [-1.253, 7.23, 14.392], [0.606, 5.059, 14.405], [-6.076, 8.657, 14.425], [-4.198, 6.421, 14.368], [-2.316, 4.271, 14.372], [-0.254, 2.218, 14.392], [-7.044, 5.764, 14.352], [-2.379, 12.159, 14.393], [-0.304, 10.132, 14.354], [1.667, 8.022, 14.359], [-5.233, 11.521, 14.414], [-3.525, 11.046, 16.715], [-1.553, 8.909, 16.692], [0.38, 6.751, 16.679], [-6.409, 10.335, 16.725], [-4.458, 8.147, 16.714], [-2.526, 6.0, 16.669], [-0.614, 3.838, 16.706], [-7.354, 7.437, 16.71], [-5.431, 5.264, 16.685], [-3.51, 3.105, 16.689], [1.332, 9.64, 16.685], [-5.423, 13.256, 16.688], [-3.77, 12.756, 18.972], [-1.84, 10.585, 18.972], [0.089, 8.415, 18.972], [2.018, 6.244, 18.972], [-4.734, 9.862, 18.972], [-2.805, 7.691, 18.972], [-0.876, 5.521, 18.972], [1.054, 3.35, 18.972], [-5.699, 6.968, 18.972], [-3.77, 4.797, 18.972], [-1.84, 2.627, 18.972], [0.089, 0.456, 18.972], [-3.126, 9.38, 21.34], [-1.197, 7.209, 21.34], [0.732, 5.039, 21.34], [-6.02, 8.656, 21.34], [-4.091, 6.486, 21.34], [-2.162, 4.315, 21.34], [-0.232, 2.145, 21.34], [-6.985, 5.762, 21.34], [-2.162, 12.274, 21.34], [-0.232, 10.103, 21.34], [1.697, 7.933, 21.34], [-5.056, 11.55, 21.34]]}, "notes_on_the_results": {"known_limit": "The work to part is the strained film's, while the metal's surface energy is the unstrained one. The contact angle, the cap on the work of adhesion and any interface energy therefore mix the two, and may be biased where the strain changes the film's area by over 5%, as it does in this cell. The size of that bias wasn't calculated. "}, "run_times": ["search of a film's placings with PET-MAD (136 atoms): 196 s on 16 vCPUs (AMD EPYC).", "r²SCAN+rVV10 relaxation of a slab, 5 runs (48 to 136 atoms): 69 to 789 s each on 16 vCPUs (AMD EPYC, Intel Xeon)."]}